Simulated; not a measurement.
{"formula": "TlCd(NO2)3", "space_group": "R3", "property": "point defect", "of": {"defect": "interstitial Cd"}, "method": {"name": "HSE06 supercell at one k-point, with the atoms held where r²SCAN left them after a search in PBEsol, and corrected for its size, with a higher spin's energy counted from its closed shell's by a second code", "program": "VASP 6.6.1, with our DFT code for the band gap and the permittivities, our DFT code for the energy of a higher spin against its closed shell, and pydefect 0.10.1 for the correction", "known_error": "This sort of defect wasn't checked systematically, but donors' levels deeper than 0.1 eV were 0.3 eV from measured ones on average, and anion vacancies' 0.5 eV. None of those checks against measurement had a state whose energy was counted from its closed shell's by a second code, as one is here."}, "notes": ["Charges from +2 to −2 were calculated, in a supercell of 88 atoms whose images lie 10.7 Å apart. There, at one mean-value k-point, away from Γ, VASP relaxed eleven defect structures with PBEsol, and then, with r²SCAN, the best at each charge that the defect held. A relaxation stops, often at its first step in the second functional, once it is predicted to gain under 4 meV more in the first or 8 meV in the second, and that gain is counted. One that runs out of steps may have up to 50 meV left. The size correction (after Kumagai and Oba) uses a static permittivity of 10.5 to 10.8 by axis.", "In such a compound of Tl, HSE06's gap may be too wide as well as too narrow, and the levels' depths err with it.", "The remaining notes are on the crystal's structure and ground state.", "The gap of an oxide of Zn, Cd, In or tetravalent Sn in r²SCAN is often half the real one.", "With spin–orbit coupling a gap in r²SCAN is usually too narrow, so it needn't be nearer the real one than the gap without."], "caution": "Some of these results are doubtful; see the notes after them.", "values": {"host_band_gap_eV": 3.85, "stable_charges": [2, 1, 0], "further_charges_may_be_stable": true, "transition_levels": [{"charges": "+2/+1", "above_valence_band_eV": 2.14, "below_conduction_band_eV": 1.72}, {"charges": "+1/0", "above_valence_band_eV": 2.73, "below_conduction_band_eV": 1.13}]}, "structure": {"cell": {"a": 7.615, "c": 9.151}, "sites": [["Tl", "3a", 0, 0, 0], ["Cd", "3a", 0, 0, 0.4758], ["N", "9b", 0.1699, 0.7814, 0.32], ["O", "9b", 0.0013, 0.7671, 0.2945], ["O", "9b", 0.1119, 0.3764, 0.4265]], "relaxed_in": "r²SCAN", "starting_structure": "a calculated one from the Materials Project"}, "ground_state": {"method": "r²SCAN", "program": "our DFT code", "energy_above_hull_meV_per_atom": 106, "magnetic_order": "none"}, "notes_on_the_results": {"notes": ["VASP then ran HSE06 on four of the defect's structures and on the perfect cell, with the atoms held. Those are the states that were stable in r²SCAN or might become so, and the hybrid hasn't tested any other charge. The valence-band top is the perfect cell's highest level, moved by r²SCAN's step from its k-point to the true top, and the gap of 3.9 eV is HSE06's by our DFT code. These values leave out spin–orbit coupling, which narrows the ground state's gap by 0.14 eV.", "As the Fermi level rises through the gap, the defect's charge goes from +2 to +1, then 0. (+2/+1) lies 2.14 eV above the valence-band top and 1.72 eV below the conduction-band bottom. (+1/0) lies 2.73 eV above the valence-band top and 1.13 eV below the conduction-band bottom. No negative state was found to be stable in the gap.", "Counting from the valence-band top, the study from r²SCAN's energies, in the same gap, has (+2/+1) at 1.59 eV; (+1/0) unsettled at 2.77 eV. That study's energy at a charge of +1 isn't plain r²SCAN's, whose self-interaction tends to spread a carrier. The trapped electron's energy is taken from its orbital, as calculated in the same structure without that carrier. That study's figures are by VASP.", "At a charge of +2, it has 4 O at 2.19 to 2.37 Å, 1 Tl at 2.65 Å and 1 N at 2.66 Å, and one Tl atom has moved 1.0 Å away from it. At a charge of +1, with one unpaired electron and 86% of the atoms' spin on one N and one O, it has 4 O at 2.11 to 2.41 Å, and one Tl atom has moved 1.0 Å away from it. At a charge of 0, with two unpaired electrons and 77% of the atoms' spin on two N and two O, it has 4 O at 2.18 to 2.44 Å, and one Tl atom has moved 1.2 Å away from it.", "Where a closed shell's last filled and first empty orbitals lay close in energy and were at least partly localised, our DFT code relaxed it in r²SCAN both without spin and as a triplet. For the charge of 0, where they lay 0.63 eV apart, the triplet lies 0.11 eV higher than the closed shell. So the spin at 0 is unsure in r²SCAN. Our DFT code then ran HSE06 on both spins, each held at its own structure in r²SCAN. The higher spin's energy is VASP's for the closed shell plus our DFT code's difference, and its atoms' spins are our DFT code's, by Hirshfeld's partition. In HSE06 the triplet at 0 is 0.18 eV lower than the closed shell, and takes its place. No state with opposed spins and no net moment was sought.", "At a charge of +1, HSE06 leaves a force of 1.2 eV/Å, net of any in the perfect cell, on an atom, so that state might gain up to some tenths of an eV by relaxing. With self-interaction taken out, the study in r²SCAN traps an electron 2.26 eV from the conduction-band bottom, at a charge of +1. Methods can differ by half an eV or more on such a carrier, even on one structure.", "At a charge of −1, r²SCAN's own state would be stable. It is left out, since this method can't put a further electron's energy on the same footing as the trapped first one's, so the defect may well turn negative.", "Each charge's spin was chosen at a k-point that splits degenerate levels, and in PBEsol unless another came close there or a triplet was run as above, so a higher one may be the true one. Only its likeliest places were calculated, so a lower one may have been missed. Only the nearest neighbours are listed, so longer bonds may be left out.", "The remaining notes are on the crystal's structure and ground state.", "Learned potentials relaxed some other structures of this formula and put them higher, and DFT didn't calculate them, so one may still be lower."]}, "run_times": {"this_property": ["Our DFT code, r²SCAN single point (11 atoms, 250 k-points): 20 s on 4 vCPUs (Intel Xeon).", "Our DFT code, HSE06 single point with band energies (11 atoms, 54 k-points, bands at 2 k-points): 25 s on 16 vCPUs (AMD EPYC).", "Our DFT code, r²SCAN single point with band energies (11 atoms, 128 k-points, bands at 4 k-points): 13 s on 4 vCPUs (Intel Xeon).", "Our DFT code, r²SCAN DFPT Γ-point phonons, permittivity and Born charges with their ground state (11 atoms, 108 k-points, further k-points of its own for the field's response): 20 s on 16 vCPUs (AMD EPYC).", "pydefect, finite-size charge corrections, 27 runs: 2 to 5 s each on 4 vCPUs (AMD EPYC), summing to 77 s.", "Our DFT code, r²SCAN relaxation of a supercell's atoms, to compare its spins, 4 runs (89 atoms, 1 k-point): from 1.7 min (4 steps) to 14 min (spin-polarised, 17 steps) on 4 vCPUs (Intel Xeon), summing to 30 min.", "Our DFT code, HSE06 single point of a supercell, to compare its spins, 2 runs (89 atoms, 1 k-point): 11 min and 20 min (spin-polarised) on 4 vCPUs (Intel Xeon).", "Its runs, timed or not, include those on the perfect crystal, and the semilocal search for the defect's structures."]}}